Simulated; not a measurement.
{"formula": "InTaO4", "space_group": "Pnc2", "property": "surface energy and band edges", "of": {"face": "(0 1 0)", "termination": "O, with O at 0.24 Å beneath it as cut"}, "method": {"name": "r²SCAN on a slab, with HSE06 for the band edges that are marked so", "program": "dft", "known_error": "In our tests on ten faces, ionisation energies were on average 0.4 eV off in HSE06 and 0.8 in r²SCAN, and up to 1.1 and 1.7 too low (MgO), and seven faces' affinities 0.3 and 0.4 eV off on average, and up to 0.9 and 1.2; the surface energy is untested."}, "notes": ["The band edges are the crystal's own, and leave out the face's states in the gap.", "The cut isn't flat, but goes round some atoms.", "The cut breaks 13.2 In–O (2.11 to 2.20 Å) and 6.6 Ta–O (2.20 Å) bonds per nm², for the two new faces together.", "The slab is bare and stoichiometric. A learned potential (PET-OMat) chose its cut and starting positions, from which r²SCAN relaxed it, with its middle held. A reconstruction may have been missed.", "The values leave out spin–orbit coupling.", "The remaining notes are on the crystal's structure and ground state.", "In a wide-gap oxide of Ti, V, Nb, Ta, Mo or W, the gap in r²SCAN is typically 0 to 15% below the measured edge of absorption, by our tests."], "caution": "The crystal's structure or ground state is in some doubt; see the notes after the results.", "values": {"surface_energy_J_per_m2": 1.77, "ionisation_energy_eV": 9.15, "electron_affinity_eV": 5.11, "ionisation_energy_hse06_eV": 9.95, "electron_affinity_hse06_eV": 4.86, "gap_at_face_eV": 2.61, "filled_surface_states_above_valence_top_eV": 0.68, "empty_surface_states_below_conduction_bottom_eV": 0.76, "tensile_surface_stress_averaged_over_directions_N_per_m": 1.4, "outer_atoms_move_out_from_slab_middle_A": {"O": 0.08}}, "structure": {"cell": {"a": 5.237, "b": 4.804, "c": 5.774}, "sites": [["In", "2a", 0, 0, 0], ["Ta", "2b", 0.5, 0, 0.3624], ["O", "4c", 0.1922, 0.2095, 0.2879], ["O", "4c", 0.3483, 0.7409, 0.5689]], "relaxed_in": "r²SCAN", "starting_structure": "a calculated one from the Alexandria database", "slab": {"atoms": 60, "thickness_A": 24.0, "surface_cell": {"a": 5.24, "b": 5.77, "gamma": 90.0}}}, "ground_state": {"method": "r²SCAN", "program": "dft", "energy_above_hull_meV_per_atom": 30, "magnetic_order": "none"}, "notes_on_the_results": {"notes": ["The remaining notes are on the crystal's structure and ground state.", "The crystal lies 30 meV per atom above another structure of this formula, a measured one (COD 4329321) in space group P2/c."]}, "run_times": {"this_property": ["The learned potential PET-OMat, first guess at the structure, which DFT may not use (12 atoms): 8 s on 4 vCPUs (AMD EPYC).", "The learned potential PET-OMat, screening and relaxations of candidate slabs, 5 runs (at most 128 atoms): from 84 s (1 face) to 6.3 min (13 faces) on 16 vCPUs, summing to 15 min.", "r²SCAN single point, 8 runs: from 16 s (36 atoms, 16 k-points, cell with vacuum) to 4.4 min (96 atoms, 48 k-points, cell with vacuum) on 16 vCPUs (AMD EPYC), summing to 8.8 min.", "r²SCAN single point, 6 runs: from 9 s (12 atoms, 100 k-points) to 27 s (36 atoms, 9 k-points, cell with vacuum) on 4 vCPUs (AMD EPYC), summing to 88 s.", "r²SCAN relaxation in a fixed cell, 2 runs (12 k-points, cell with vacuum): 28 s (60 atoms, 5 steps) and 32 s (36 atoms, 8 steps) on 16 vCPUs (AMD EPYC).", "r²SCAN single point with band energies (60 atoms, 16 k-points, bands at 38 k-points, cell with vacuum): 84 s on 16 vCPUs (Intel Xeon).", "r²SCAN single point with band energies, 2 runs (12 atoms, bands at 1 k-point): 7 s (36 k-points) and 7 s (54 k-points) on 4 vCPUs (AMD EPYC).", "HSE06 single point with band energies (12 atoms, 36 k-points, bands at 2 k-points): 18 s on 16 vCPUs (AMD EPYC).", "HSE06 single point (36 atoms, 9 k-points, cell with vacuum): 54 s on 16 vCPUs (AMD EPYC).", "Together these used 7.5 vCPU-hours.", "These runs were for 5 cuts of its faces together."]}}